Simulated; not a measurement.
{"formula": "C12H12CdO6", "space_group": "C222_1", "property": "surface energy and band edges", "of": {"face": "(0 2 3)", "terminations": ["H (out of CdC2H2), with O (out of HO) at 0.57 Å, half a plane of H at 0.69 Å, HO2 (out of C5H3O3) at 1.27 Å, 2 H at 1.45 Å, CdC5O (out of CdC10O2) at 2.18 Å, H at 2.49 Å, C5H2O (out of C5H3O3) at 3.24 Å and 2 H at 3.70 Å beneath it as cut", "HO2 (out of C5H3O3), with 2 H at 0.17 Å, C5O (out of CdC10O2) at 0.90 Å, H at 1.22 Å, C5H2O (out of C5H3O3) at 1.97 Å, half a plane of H at 2.42 Å, H (out of HO) at 2.59 Å, 2 H at 2.75 Å, CO at 2.92 Å, CdC2H (out of CdC2H2) at 3.06 Å and CO at 3.23 Å beneath it as cut"]}, "method": {"name": "r²SCAN+rVV10 on a slab", "program": "dft"}, "notes": ["The cut isn't flat, but goes round some atoms.", "The cut breaks 4.4 Cd–O (2.32 to 2.40 Å) bonds per nm², besides 4.4 H···O (1.68 to 1.69 Å) hydrogen bonds, for the two new faces together.", "The slab's two sides differ, so its energy and stress are their means, and any pair of numbers is in the order of the terminations.", "The slab is bare and stoichiometric. A learned potential (PET-OMat) chose its cut.", "The remaining notes are on the crystal's structure and ground state.", "The gap in r²SCAN+rVV10 is typically 20 to 30% too narrow, by our tests."], "caution": "Some of these results are doubtful; see the notes after them.", "values": {"mean_surface_energy_J_per_m2": null, "ionisation_energy_eV": null, "electron_affinity_eV": null}, "structure": {"cell": {"a": 5.301, "b": 11.944, "c": 18.609}, "sites": [["Cd", "4a", 0.0508, 0, 0], ["H", "4b", 0, 0.5374, 0.25], ["H", "4b", 0, 0.951, 0.25], ["H", "8c", 0.0661, 0.2276, 0.1241], ["H", "8c", 0.0055, 0.4299, 0.5696], ["H", "8c", 0.1406, 0.3141, 0.5462], ["H", "8c", 0.1751, 0.4549, 0.3406], ["H", "8c", 0.2115, 0.1379, 0.3294], ["C", "4b", 0, 0.628, 0.25], ["C", "4b", 0, 0.8599, 0.25], ["C", "8c", 0.0377, 0.3174, 0.1242], ["C", "8c", 0.1649, 0.3147, 0.7945], ["C", "8c", 0.1684, 0.1974, 0.7948], ["C", "8c", 0.1528, 0.3644, 0.339], ["C", "8c", 0.2245, 0.3803, 0.0826], ["O", "8c", 0.1259, 0.173, 0.5418], ["O", "8c", 0.1667, 0.3948, 0.5562], ["O", "8c", 0.2416, 0.4867, 0.0877]], "relaxed_in": "r²SCAN+rVV10", "starting_structure": "a measured one from the Crystallography Open Database", "slab": {"atoms": 310, "thickness_A": 21.5, "surface_cell": {"a": 5.3, "b": 25.97, "gamma": 84.1}}}, "ground_state": {"method": "r²SCAN+rVV10", "program": "dft", "energy_above_hull_meV_per_atom": 153, "magnetic_order": "none"}, "notes_on_the_results": {"notes": ["As cut, the slab has an electric field inside, from a polar cut or from charge that passes between its sides, and it wasn't relaxed. Another termination of this face needn't have one. Such a field tilts a slab's levels, and makes its energy depend on its thickness. So its figures are unreliable, and none is given as a value.", "The remaining notes are on the crystal's structure and ground state.", "Its volume ends 6% smaller than in the measured structure from which it began. The calculation leaves out thermal and zero-point expansion."], "on_the_method": {"known_error": "None applies, since it gives no value."}}, "run_times": {"this_property": ["The learned potential PET-OMat, first guess at the structure, which DFT may not use (62 atoms): 18 s on 4 vCPUs (Intel Xeon).", "The learned potential PET-OMat, screening and relaxations of candidate slabs, 8 runs: from 7 s (at most 128 atoms) to 12 min (at most 200 atoms, 8 faces) on 16 vCPUs, summing to 48 min.", "r²SCAN+rVV10 single point, 14 runs: from 17 s (62 atoms, 20 k-points) to 13 min (248 atoms, 33 k-points, cell with vacuum) on 16 vCPUs (Intel Xeon), summing to 38 min.", "r²SCAN+rVV10 single point (310 atoms, 33 k-points, cell with vacuum): 21 min on 32 vCPUs (Intel Xeon).", "r²SCAN+rVV10 relaxation in a fixed cell, 4 runs (4 k-points, cell with vacuum): from 2.8 min (186 atoms, 17 steps) to 8.3 min (186 atoms, 24 steps) on 16 vCPUs (Intel Xeon), summing to 18 min.", "r²SCAN+rVV10 single point with band energies, 3 runs: from 14 s (62 atoms, 20 k-points, bands at 1 k-point) to 3.6 min (248 atoms, 4 k-points, bands at 13 k-points, cell with vacuum) on 16 vCPUs (Intel Xeon), summing to 4.1 min.", "HSE06 single point with band energies (62 atoms, 20 k-points, bands at 2 k-points): 45 s on 32 vCPUs (Intel Xeon).", "HSE06 single point (186 atoms, 3 k-points, cell with vacuum): 7.3 min on 16 vCPUs (Intel Xeon).", "Together these used 42 vCPU-hours.", "These runs were for 5 cuts of its faces together."]}}